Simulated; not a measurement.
{"formula": "Ca5SnBr12", "space_group": "C2/m", "property": "electric field gradients and quadrupole couplings", "method": {"name": "r²SCAN+rVV10", "program": "dft", "known_error": "In our tests on 74 crystals, 83 quadrupole couplings of various elements lay typically 10% from the measured ones, and within 25% four times in five, though small ones can be far off."}, "notes": ["The gradients are for atoms at rest. Vzz is the tensor's principal value of largest size. A coupling is the size of eQVzz/h, for the isotope's tabulated quadrupole moment Q (Stone, IAEA, INDC(NDS)-0833, 2021). A site's number counts its element's sites in the structure's order.", "Spin–orbit coupling is left out, which can move the gradients at and beside Sn. In our tests it moved some heavy elements' by next to nothing, and Bi's in Bi₂Se₃ by over half.", "The remaining notes are on the crystal's structure and ground state.", "The gap of a halide in r²SCAN+rVV10 is typically 25 to 35% too narrow, by our tests."], "structure": {"cell": {"a": 7.356, "b": 12.742, "c": 12.708, "beta": 101.12}, "sites": [["Ca", "2a", 0, 0, 0], ["Ca", "4g", 0, 0.3335, 0], ["Ca", "4h", 0, 0.1667, 0.5], ["Sn", "2d", 0, 0.5, 0.5], ["Br", "4i", 0.1996, 0, 0.6272], ["Br", "4i", 0.3749, 0, 0.1246], ["Br", "8j", 0.1254, 0.1666, 0.8762], ["Br", "8j", 0.2138, 0.3286, 0.6273]], "relaxed_in": "r²SCAN+rVV10", "starting_structure": "a calculated one from the Alexandria database"}, "values": {"sites": {"Ca1": {"Vzz_1e21_V_per_m2": 0.86, "asymmetry": 0.1, "isotope": "43Ca", "quadrupole_coupling_size_MHz": 0.846, "highest_NQR_line_MHz": 0.181}, "Ca2": {"Vzz_1e21_V_per_m2": 0.86, "asymmetry": 0.05, "isotope": "43Ca", "quadrupole_coupling_size_MHz": 0.845, "highest_NQR_line_MHz": 0.181}, "Ca3": {"Vzz_1e21_V_per_m2": 0.62, "asymmetry": 0.0, "isotope": "43Ca", "quadrupole_coupling_size_MHz": 0.61, "highest_NQR_line_MHz": 0.131}, "Sn": {"Vzz_1e21_V_per_m2": 2.27, "asymmetry": 0.0}, "Br1": {"Vzz_1e21_V_per_m2": 7.73, "asymmetry": 0.39, "Vzz_axis": "towards a neighbouring Sn", "isotope": "79Br", "quadrupole_coupling_size_MHz": 57.7, "highest_NQR_line_MHz": 29.5}, "Br2": {"Vzz_1e21_V_per_m2": -2.6, "asymmetry": 0.03, "Vzz_axis": "at 57° to its shortest bond (to Ca)", "isotope": "79Br", "quadrupole_coupling_size_MHz": 19.4, "highest_NQR_line_MHz": 9.69}, "Br3": {"Vzz_1e21_V_per_m2": -2.85, "asymmetry": 0.03, "Vzz_axis": "at 57° to its shortest bond (to Ca)", "isotope": "79Br", "quadrupole_coupling_size_MHz": 21.3, "highest_NQR_line_MHz": 10.6}, "Br4": {"Vzz_1e21_V_per_m2": 7.72, "asymmetry": 0.39, "Vzz_axis": "towards a neighbouring Sn", "isotope": "79Br", "quadrupole_coupling_size_MHz": 57.7, "highest_NQR_line_MHz": 29.5}}}, "ground_state": {"method": "r²SCAN+rVV10", "program": "dft", "energy_above_hull_meV_per_atom": 7, "magnetic_order": "none"}, "notes_on_the_results": {"notes": ["By Löwdin's projections, Br1's p orbital along the axis of Vzz holds 1.75 electrons, and the two across it 1.84 each on average; Br3's p orbital along the axis of Vzz holds 1.84 electrons, and the two across it 1.82 each on average; Br4's p orbital along the axis of Vzz holds 1.75 electrons, and the two across it 1.84 each on average. These counts move charge from anions to cations, so they compare only between sites with like neighbours, and to about 0.03 electron. In our tests an imbalance of under 0.2 electron followed the gradient poorly."]}, "run_times": {"this_property": ["r²SCAN+rVV10 single point with electric field gradients (18 atoms, 75 k-points): 19 s on 16 vCPUs (Intel Xeon).", "r²SCAN+rVV10 single point (18 atoms, 75 k-points): 18 s on 16 vCPUs (Intel Xeon).", "Together these used 9.9 vCPU-minutes."]}}